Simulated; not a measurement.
{"series": "Core levels after adsorption of aldehydes and ketones on bare Cu(111)", "what_changes": "the groups on the carbonyl", "about": "These values are gathered from the members' own records, and the series may have further members that aren't given here. A pair of members is compared in the methods that have both. The methods disagree on it if two put it in opposite orders, each by more than any stated margin, and it's otherwise too close to tell if one is within that margin. Signs are counted likewise. A percentage is null where the mean size is within the margin. Agreement between methods doesn't show that they're right.", "quantities": [{"quantity": "O 1s binding energy from the Fermi level, in eV", "methods_and_checks": ["Plane-wave PAW DFT in VASP 6.6.1, as the difference of total energies with and without a core hole, corrected on a surface for the hole's periodic images. Each functional takes the same structure, which r²SCAN+rVV10 in our DFT code relaxed, mostly from a learned potential's proposal. Each element's binding energies are tied to one measured line, so the functionals' agreement on their size shows little, and it's their changes between members that test them. The runs have a frozen core, and on our test molecules r²SCAN's 2p shifts of Al, Si, P and S were on average 6 to 7% larger than all-electron PySCF's, by up to 0.6 eV, and some metals' were off by as large a share or more. A small shift whose initial- and final-state parts nearly cancel can be off by a larger one. A member with unlike atoms of an element gives the sort that its note names. Unless the quantity names an element, that atom can be of another element from one member to the next, as the one that binds comes first. Outside metals each face has its own zero, its vacuum level, so a change of binding energy between faces includes that of their potentials, and spectra wouldn't show it as it stands. Members can differ in their site and coverage, and their own records have the known errors."], "members": [{"member": "HCHO", "note": "1s of O in HCHO, bonded to C, and to 2 Cu of the surface", "r²SCAN": 530.35, "RPBE": 530.42, "PBEsol": 530.59}, {"member": "MeCHO", "note": "1s of O in MeCHO, bonded to C, and to Cu of the surface", "r²SCAN": 531.79, "RPBE": 531.67, "PBEsol": 531.79}, {"member": "acetone", "note": "1s of O in acetone, bonded to C, and to Cu of the surface", "r²SCAN": 531.86, "RPBE": 531.72, "PBEsol": 531.86}, {"member": "benzaldehyde", "note": "1s of O in benzaldehyde, bonded to C, and to Cu of the surface; its sort is unchecked against measurements", "r²SCAN": 530.29, "RPBE": 530.29, "PBEsol": 530.43}], "agreement": {"margin": 0.1, "all methods": {"on_each_member's_sign": {"agree": 4, "disagree": 0}, "on_each_pair's_order": {"agree": 4, "disagree": 0, "too_close_to_tell": 2}}, "RPBE against r²SCAN": {"on_each_member's_sign": {"agree": 4, "disagree": 0}, "on_each_pair's_order": {"agree": 4, "disagree": 0, "too_close_to_tell": 2}, "mean_difference": -0.0475, "mean_absolute_difference_as_percent_of_the_mean_size": 0.0, "mean_absolute_difference_in_changes_between_members_as_percent_of_their_mean_size": 12.2}, "PBEsol against r²SCAN": {"on_each_member's_sign": {"agree": 4, "disagree": 0}, "on_each_pair's_order": {"agree": 4, "disagree": 0, "too_close_to_tell": 2}, "mean_difference": 0.095, "mean_absolute_difference_as_percent_of_the_mean_size": 0.0, "mean_absolute_difference_in_changes_between_members_as_percent_of_their_mean_size": 14.0}}}, {"quantity": "shift of the named atom's line from the free molecule's, in eV", "methods_and_checks": ["Plane-wave PAW DFT in VASP 6.6.1, as the difference of total energies with and without a core hole, corrected on a surface for the hole's periodic images. Each functional takes the same structure, which r²SCAN+rVV10 in our DFT code relaxed, mostly from a learned potential's proposal. Each element's binding energies are tied to one measured line, so the functionals' agreement on their size shows little, and it's their changes between members that test them. The runs have a frozen core, and on our test molecules r²SCAN's 2p shifts of Al, Si, P and S were on average 6 to 7% larger than all-electron PySCF's, by up to 0.6 eV, and some metals' were off by as large a share or more. A small shift whose initial- and final-state parts nearly cancel can be off by a larger one. A member with unlike atoms of an element gives the sort that its note names. Unless the quantity names an element, that atom can be of another element from one member to the next, as the one that binds comes first. Outside metals each face has its own zero, its vacuum level, so a change of binding energy between faces includes that of their potentials, and spectra wouldn't show it as it stands. Members can differ in their site and coverage, and their own records have the known errors."], "members": [{"member": "HCHO", "note": "1s of O in HCHO, bonded to C, and to 2 Cu of the surface; counted from free HCHO's O bonded to C", "r²SCAN": -4.24, "RPBE": -4.43, "PBEsol": -4.1}, {"member": "MeCHO", "note": "1s of O in MeCHO, bonded to C, and to Cu of the surface; counted from free MeCHO's O bonded to C", "r²SCAN": -1.81, "RPBE": -2.15, "PBEsol": -1.85}, {"member": "acetone", "note": "1s of O in acetone, bonded to C, and to Cu of the surface; counted from free acetone's O bonded to C", "r²SCAN": -1.07, "RPBE": -1.42, "PBEsol": -1.11}, {"member": "benzaldehyde", "note": "1s of O in benzaldehyde, bonded to C, and to Cu of the surface; counted from free benzaldehyde's O bonded to C; its sort is unchecked against measurements", "r²SCAN": -2.26, "RPBE": -2.4, "PBEsol": -2.15}], "agreement": {"margin": 0.1, "all methods": {"on_each_member's_sign": {"agree": 4, "disagree": 0}, "on_each_pair's_order": {"agree": 6, "disagree": 0}}, "RPBE against r²SCAN": {"on_each_member's_sign": {"agree": 4, "disagree": 0}, "on_each_pair's_order": {"agree": 6, "disagree": 0}, "mean_difference": -0.255, "mean_absolute_difference_as_percent_of_the_mean_size": 10.9, "mean_absolute_difference_in_changes_between_members_as_percent_of_their_mean_size": 7.8}, "PBEsol against r²SCAN": {"on_each_member's_sign": {"agree": 4, "disagree": 0}, "on_each_pair's_order": {"agree": 6, "disagree": 0}, "mean_difference": 0.0425, "mean_absolute_difference_as_percent_of_the_mean_size": 3.5, "mean_absolute_difference_in_changes_between_members_as_percent_of_their_mean_size": 6.9}}}, {"quantity": "C 1s binding energy from the Fermi level, in eV", "methods_and_checks": ["Plane-wave PAW DFT in VASP 6.6.1, as the difference of total energies with and without a core hole, corrected on a surface for the hole's periodic images. Each functional takes the same structure, which r²SCAN+rVV10 in our DFT code relaxed, mostly from a learned potential's proposal. Each element's binding energies are tied to one measured line, so the functionals' agreement on their size shows little, and it's their changes between members that test them. The runs have a frozen core, and on our test molecules r²SCAN's 2p shifts of Al, Si, P and S were on average 6 to 7% larger than all-electron PySCF's, by up to 0.6 eV, and some metals' were off by as large a share or more. A small shift whose initial- and final-state parts nearly cancel can be off by a larger one. A member with unlike atoms of an element gives the sort that its note names. Unless the quantity names an element, that atom can be of another element from one member to the next, as the one that binds comes first. Outside metals each face has its own zero, its vacuum level, so a change of binding energy between faces includes that of their potentials, and spectra wouldn't show it as it stands. Members can differ in their site and coverage, and their own records have the known errors."], "members": [{"member": "HCHO", "note": "1s of C in HCHO, bonded to 2 H and O, and to Cu of the surface", "r²SCAN": 284.23, "RPBE": 284.28, "PBEsol": 284.37}, {"member": "MeCHO", "note": "1s of C in MeCHO, bonded to H, O and C", "r²SCAN": 285.87, "RPBE": 285.68, "PBEsol": 285.82}, {"member": "acetone", "note": "1s of C in acetone, bonded to O and 2 C", "r²SCAN": 286.06, "RPBE": 285.88, "PBEsol": 286.06}, {"member": "benzaldehyde", "note": "1s of C in benzaldehyde, bonded to 3 C, and to Cu of the surface; its sort is unchecked against measurements", "r²SCAN": 284.58, "RPBE": 284.54, "PBEsol": 284.65}], "agreement": {"margin": 0.1, "all methods": {"on_each_member's_sign": {"agree": 4, "disagree": 0}, "on_each_pair's_order": {"agree": 6, "disagree": 0}}, "RPBE against r²SCAN": {"on_each_member's_sign": {"agree": 4, "disagree": 0}, "on_each_pair's_order": {"agree": 6, "disagree": 0}, "mean_difference": -0.09, "mean_absolute_difference_as_percent_of_the_mean_size": 0.0, "mean_absolute_difference_in_changes_between_members_as_percent_of_their_mean_size": 12.7}, "PBEsol against r²SCAN": {"on_each_member's_sign": {"agree": 4, "disagree": 0}, "on_each_pair's_order": {"agree": 6, "disagree": 0}, "mean_difference": 0.04, "mean_absolute_difference_as_percent_of_the_mean_size": 0.0, "mean_absolute_difference_in_changes_between_members_as_percent_of_their_mean_size": 9.4}}}, {"quantity": "shift from the substrate's own line, of a surface atom that the species has changed, in eV", "methods_and_checks": ["Plane-wave PAW DFT in VASP 6.6.1, as the difference of total energies with and without a core hole, corrected on a surface for the hole's periodic images. Each functional takes the same structure, which r²SCAN+rVV10 in our DFT code relaxed, mostly from a learned potential's proposal. Each element's binding energies are tied to one measured line, so the functionals' agreement on their size shows little, and it's their changes between members that test them. The runs have a frozen core, and on our test molecules r²SCAN's 2p shifts of Al, Si, P and S were on average 6 to 7% larger than all-electron PySCF's, by up to 0.6 eV, and some metals' were off by as large a share or more. A small shift whose initial- and final-state parts nearly cancel can be off by a larger one. A member with unlike atoms of an element gives the sort that its note names. Unless the quantity names an element, that atom can be of another element from one member to the next, as the one that binds comes first. Outside metals each face has its own zero, its vacuum level, so a change of binding energy between faces includes that of their potentials, and spectra wouldn't show it as it stands. Members can differ in their site and coverage, and their own records have the known errors."], "members": [{"member": "HCHO", "note": "2p3/2 of surface Cu bonded to 9 Cu, and to C of the species", "r²SCAN": 0.15, "RPBE": 0.14, "PBEsol": 0.15}, {"member": "MeCHO", "note": "2p3/2 of surface Cu bonded to 9 Cu, and to O of the species", "r²SCAN": -0.36, "RPBE": -0.36, "PBEsol": -0.36}, {"member": "acetone", "note": "2p3/2 of surface Cu bonded to 9 Cu, and to O of the species", "r²SCAN": -0.34, "RPBE": -0.34, "PBEsol": -0.34}, {"member": "benzaldehyde", "note": "2p3/2 of surface Cu bonded to 9 Cu, and to O of the species; its sort is unchecked against measurements", "r²SCAN": -0.28, "RPBE": -0.29, "PBEsol": -0.27}], "agreement": {"margin": 0.1, "all methods": {"on_each_member's_sign": {"agree": 4, "disagree": 0}, "on_each_pair's_order": {"agree": 3, "disagree": 0, "too_close_to_tell": 3}}, "RPBE against r²SCAN": {"on_each_member's_sign": {"agree": 4, "disagree": 0}, "on_each_pair's_order": {"agree": 3, "disagree": 0, "too_close_to_tell": 3}, "mean_difference": -0.005, "mean_absolute_difference_as_percent_of_the_mean_size": 1.8, "mean_absolute_difference_in_changes_between_members_as_percent_of_their_mean_size": 2.5}, "PBEsol against r²SCAN": {"on_each_member's_sign": {"agree": 4, "disagree": 0}, "on_each_pair's_order": {"agree": 3, "disagree": 0, "too_close_to_tell": 3}, "mean_difference": 0.0025, "mean_absolute_difference_as_percent_of_the_mean_size": 0.9, "mean_absolute_difference_in_changes_between_members_as_percent_of_their_mean_size": 1.9}}}]}